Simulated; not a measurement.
{"title": "SiH₃CH₃(g) → SiH₂CH₃* + H*, at the two atoms of one dimer (bare Si and bare Si) on Si(001)-2×1, strained by +1.5% in its plane", "sort": "dissociative adsorption", "process": "epitaxy on Si from the vapour, or its doping, pretreatment or contamination", "equation": "SiH₃CH₃(g) → SiH₂CH₃* + H*", "surface": "Si(001)-2×1, strained by +1.5% in its plane: rows of dimers, eight to a cell. It is clean. The site is the two atoms of one dimer (Si and Si), which are bare. In the equation, * marks a group on the surface.", "molecules": ["methylsilane"], "series": [{"series": "dissociative adsorption, as the strain changes (reaction: SiH₃CH₃(g) → SiH₂CH₃* + H*; crystal: Si; face: (001)-2×1; cover of the other sites: none; at the two atoms of one dimer (bare Si and bare Si))", "what_changes": "the strain", "here": "strained by +1.5% in its plane"}, {"series": "dissociative adsorption, as the reaction changes (crystal: Si; face: (001)-2×1; cover of the other sites: none; strain: strained by +1.5% in its plane; at the two atoms of one dimer (bare Si and bare Si))", "what_changes": "the reaction", "here": "SiH₃CH₃(g) → SiH₂CH₃* + H*"}, {"series": "dissociative adsorption, as the crystal changes (reaction: SiH₃CH₃(g) → SiH₂CH₃* + H*; face: (001)-2×1; cover of the other sites: none; site: the two atoms of one dimer; strain: strained by +1.5% in its plane)", "what_changes": "the crystal", "here": "Si, at the two atoms of one dimer (bare Si and bare Si)"}], "method": {"slab": "The slab has 7 atomic layers, and was built, before its strain, at the bulk's r²SCAN+rVV10 lattice constants. Its lowest two layers are held, as is the underside's ending of H. The top's reconstruction and cover were chosen, and weren't tested against others. For this record DFT relaxed all but the 64 held atoms of the slab's 144 (Si₁₁₂H₃₂), in a periodic cell of 15.61 by 15.61 Å at 90° (2.44 nm²) that is 25 Å high.", "dft": "Plane-wave PAW DFT in our DFT code, with a cutoff of 510 eV (around which the plane waves fade out), the single k-point (0.25, 0.25), Gaussian smearing of 0.02 eV and a dipole correction. Each gas is one molecule in a box, at the same cutoff. Structures were converged on r²SCAN+rVV10's own forces, to 0.03 eV/Å unless a doubt says otherwise, by our optimiser, in which a learned potential only chooses the next point. Each energy is then a single point with a search for lower electronic states, magnetic ones included. The values in HSE06-D3(BJ), rev-vdW-DF2 and RPBE are such single points on r²SCAN+rVV10's structures, and not those methods' own minima or saddles. RPBE has no dispersion term, so can put a state that dispersion binds, as it does a large adsorbed molecule, far too high.", "search": "Paths were searched with the potential PET-MAD (PET-MAD-S 1.6, learned from r²SCAN without spin), with D3(BJ) added. From 2 choices of reacting atoms it relaxed 220 poses with the bonds half made, tried to climb from 36 of them to saddles, and drove the bonds from 20 other starts, and found 12 paths, repeats included. Some of those tries were on this slab with its other bare atoms of group IV capped by H, since the potential can let them catch the fragments. A saddle from there was only a first guess on the bare slab. 3 of the lowest paths were then tried in DFT. The record gives one that runs downhill from the gas if there is one, and otherwise the lowest, preferring those without side reactions. Each saddle has a negative curvature in DFT, and was followed down on both sides. A lower path, or another reaction altogether, may exist. Any barrier between the gas and the path's start wasn't searched for in DFT.", "zero_point_terms": "They are harmonic, from the vibrations of 14 atoms at and around the reacting bonds, with all the others held. Each is for r²SCAN+rVV10's own states, and needn't suit a method whose value is between others.", "warnings": "The optimiser's points go through the program's interface for dynamics, which can warn of a trajectory's energy whenever the search jumps to an unrelated structure. A real change of electronic state at a given structure shows against its single point, and is then listed as a doubt."}, "known_errors": ["This sort of step missed our check against measurements. Against 3 measured activation energies of hydrides' and HCl's sticking on Si(001) and Ge(001), with zero-point terms added and the lowest of our mechanisms for each, r²SCAN+rVV10 was off by 0.33 eV on average (98% of their mean size), and too low in each. On the same structures the error was 0.26 eV (77%) in HSE06-D3(BJ), 0.21 eV (62%) in rev-vdW-DF2, 0.19 eV (57%) in RPBE. An apparent activation energy of sticking is only a rough measure of the saddle's energy from the gas.", "In 94 random steps of this kind, a second search with two to four times the tries found a path more than 0.1 eV lower, or one with no barrier, in 6, where barriers averaged 1.0 eV. Six slower ones hadn't ended, and neither search can find a mechanism that wasn't among its routes.", "On our structures, mostly of non-metals, VASP's single points repeated 133 of r²SCAN+rVV10's barriers to 0.008 eV on average (1% of their mean size), and 159 reaction energies to 0.012 eV (1%). A finer k-mesh moved such values by under 0.01 eV on average (under 1%), and by 0.17 eV at most.", "Energies are electronic ones, extrapolated to no smearing, with no zero-point, thermal or entropy terms and no spin–orbit coupling. They hold for this slab and coverage, and the slab's size wasn't varied for this case."], "reacting_bonds": {"site_and_mechanism": "SiH₂CH₃ goes to a surface Si atom and H to the other", "bonds_to_form": ["Si145–Si12", "H150–Si11"], "bonds_to_break": ["Si145–H150"]}, "outcome": "One saddle was found on the path.", "values": [{"quantity": "barrier", "definition": "The energy of the saddle less that of the adsorbed complex. The path itself starts 0.06 eV above the latter, and no barrier between those two was calculated.", "eV": {"r²SCAN+rVV10": 0.28, "HSE06-D3(BJ)": 0.32, "rev-vdW-DF2": 0.36, "RPBE": 0.16}, "agreement": "The slab's 3 methods with dispersion span 0.08 eV, or 29% of r²SCAN+rVV10's value.", "zero_point_term_to_add_eV": {"r²SCAN+rVV10": -0.01}}, {"quantity": "saddle's energy from the gas", "definition": "The energy of the saddle less that of the reactants apart. It's negative where the saddle lies below the gas's level.", "eV": {"r²SCAN+rVV10": -0.35, "HSE06-D3(BJ)": -0.43, "rev-vdW-DF2": -0.24, "RPBE": 0.2}, "agreement": "The slab's 3 methods with dispersion agree on the sign, and span 0.19 eV, or 54% of r²SCAN+rVV10's value. RPBE, without dispersion, has the opposite sign to r²SCAN+rVV10.", "zero_point_term_to_add_eV": {"r²SCAN+rVV10": 0.01}}, {"quantity": "reverse barrier", "definition": "The energy of the saddle less that of the path's end.", "eV": {"r²SCAN+rVV10": 2.02, "HSE06-D3(BJ)": 2.01, "rev-vdW-DF2": 1.91, "RPBE": 1.91}, "agreement": "The slab's 3 methods with dispersion span 0.11 eV, or 5% of r²SCAN+rVV10's value.", "zero_point_term_to_add_eV": {"r²SCAN+rVV10": -0.03}}, {"quantity": "largest rise", "definition": "Each method's own largest rise from one state to a later one, between the reactants and the products, among the states that it calculated. In r²SCAN+rVV10 it's from the adsorbed complex to the saddle.", "eV": {"r²SCAN+rVV10": 0.28, "HSE06-D3(BJ)": 0.32, "rev-vdW-DF2": 0.36, "RPBE": 0.2}, "agreement": "The slab's 3 methods with dispersion span 0.08 eV, or 29% of r²SCAN+rVV10's value.", "zero_point_term_to_add_eV": {"r²SCAN+rVV10": -0.01}}, {"quantity": "adsorption energy", "definition": "The energy of the adsorbed complex less that of the reactants apart. It's negative where the gas binds, before it reacts. Only places near the reacting sites were searched.", "eV": {"r²SCAN+rVV10": -0.64, "HSE06-D3(BJ)": -0.75, "rev-vdW-DF2": -0.6, "RPBE": 0.04}, "agreement": "The slab's 3 methods with dispersion agree on the sign, and span 0.15 eV, or 23% of r²SCAN+rVV10's value. RPBE, without dispersion, has the opposite sign to r²SCAN+rVV10.", "zero_point_term_to_add_eV": {"r²SCAN+rVV10": 0.02}}, {"quantity": "reaction energy", "definition": "The energy of the path's end less that of the reactants apart. It's negative where the step releases energy. The product is the minimum in which this path ends, and may not be the lowest.", "eV": {"r²SCAN+rVV10": -2.38, "HSE06-D3(BJ)": -2.44, "rev-vdW-DF2": -2.15, "RPBE": -1.7}, "agreement": "The slab's 3 methods with dispersion agree on the sign, and span 0.29 eV, or 12% of r²SCAN+rVV10's value. RPBE, without dispersion, has the same sign as r²SCAN+rVV10.", "zero_point_term_to_add_eV": {"r²SCAN+rVV10": 0.05}}], "rate_constants": {"about": "log₁₀ of rates in s⁻¹ over one saddle at one site, by harmonic transition-state theory. Each takes its method's energies, and r²SCAN+rVV10's quantum vibrations of the atoms that the zero-point terms cover, with those under 50 cm⁻¹ raised to that. The spread is that of the methods with dispersion. It isn't the whole error, since tunnelling, other paths, anharmonic motion and the other atoms' entropy are left out. None is given where a barrier is too low for the theory, or from a molecule that the method binds by under 3kT. They haven't been checked against measurements, and aren't rates of growth or etching.", "tables": [{"of": "From the gas over the saddle. It's for a free site and an ideal gas at 1 Torr, and holds while adsorbed molecules mostly desorb again. None is given where they would mostly fill the site.", "rates": [{"celsius": 400, "log10_per_second": {"r²SCAN+rVV10": 3.9, "HSE06-D3(BJ)": 4.5, "rev-vdW-DF2": 3.1, "RPBE": -0.2}, "spread_in_decades": 1.4}, {"celsius": 600, "log10_per_second": {"r²SCAN+rVV10": 3.5, "HSE06-D3(BJ)": 3.9, "rev-vdW-DF2": 2.8, "RPBE": 0.3}, "spread_in_decades": 1.1}, {"celsius": 800, "log10_per_second": {"r²SCAN+rVV10": 3.2, "HSE06-D3(BJ)": 3.6, "rev-vdW-DF2": 2.7, "RPBE": 0.6}, "spread_in_decades": 0.9}, {"celsius": 1000, "log10_per_second": {"r²SCAN+rVV10": 3.1, "HSE06-D3(BJ)": 3.4, "rev-vdW-DF2": 2.7, "RPBE": 0.9}, "spread_in_decades": 0.7}]}, {"of": "From the adsorbed complex over the saddle. The molecule can desorb instead, so this doesn't rank gases by how readily they react.", "rates": [{"celsius": 400, "log10_per_second": {"r²SCAN+rVV10": 10.0, "HSE06-D3(BJ)": 9.8, "rev-vdW-DF2": 9.5, "RPBE": null}, "spread_in_decades": 0.5}, {"celsius": 600, "log10_per_second": {"r²SCAN+rVV10": 10.5, "HSE06-D3(BJ)": 10.3, "rev-vdW-DF2": 10.1, "RPBE": null}, "spread_in_decades": 0.4}, {"celsius": 800, "log10_per_second": {"r²SCAN+rVV10": 10.8, "HSE06-D3(BJ)": 10.6, "rev-vdW-DF2": 10.5, "RPBE": null}, "spread_in_decades": 0.3}, {"celsius": 1000, "log10_per_second": {"r²SCAN+rVV10": 11.0, "HSE06-D3(BJ)": 10.9, "rev-vdW-DF2": 10.7, "RPBE": null}, "spread_in_decades": 0.3}]}, {"of": "Backwards from the path's end over the saddle.", "rates": [{"celsius": 400, "log10_per_second": {"r²SCAN+rVV10": -2.3, "HSE06-D3(BJ)": -2.2, "rev-vdW-DF2": -1.4, "RPBE": -1.4}, "spread_in_decades": 0.9}, {"celsius": 600, "log10_per_second": {"r²SCAN+rVV10": 1.2, "HSE06-D3(BJ)": 1.3, "rev-vdW-DF2": 1.8, "RPBE": 1.9}, "spread_in_decades": 0.6}, {"celsius": 800, "log10_per_second": {"r²SCAN+rVV10": 3.3, "HSE06-D3(BJ)": 3.4, "rev-vdW-DF2": 3.9, "RPBE": 3.9}, "spread_in_decades": 0.6}, {"celsius": 1000, "log10_per_second": {"r²SCAN+rVV10": 4.8, "HSE06-D3(BJ)": 4.9, "rev-vdW-DF2": 5.3, "RPBE": 5.3}, "spread_in_decades": 0.5}]}]}, "notes": ["HSE06-D3(BJ)'s values are less sure, since the program warned of the surface before the step, the saddle, the path's end and the adsorbed complex (dispersion reference change)."], "states": {"about": "All of these are r²SCAN+rVV10's, unless a key names another method. An atom's number is its place in the cell, and a bonded neighbour is any atom within about 1.3 times the sum of the covalent radii, which at a saddle can be a mere contact. Energies count from the surface before the step, with any arriving gas far away. An imaginary wavenumber is from DFT's curvature along a direction that the optimiser's model gave, so its size is a lower limit. Stiff vibrations are the harmonic ones above 1300 cm⁻¹, of the atoms around the reacting bonds alone. Bader's charges are left out where their basins were doubtful, and on a slab with covalent bonds between like atoms, where their signs can mislead. Löwdin's are on another scale, and are too positive by the electrons that their orbitals miss, as their mean shows. A slab's gap and edges are those of the whole thin slab at its k-points, surface states and underside included, so they aren't the material's own. Those points omit Γ, so they can overstate even the slab's gap, and serve only to compare states. Where a molecule has no bound empty level, its LUMO is a state of its box. The dipole is the whole cell's, and is positive where its positive end is on top.", "in_order": [{"state": "the surface before the step", "is": "a minimum", "bonded_neighbours_Å": {"Si11": "Si12 2.33, Si27 2.35, Si23 2.35", "Si12": "Si11 2.33, Si24 2.39, Si28 2.39"}, "loewdin_charges_e": {"Si11": 0.23, "Si12": -0.12, "mean of all atoms": 0.04}, "gap_eV": {"r²SCAN+rVV10": 0.42, "HSE06-D3(BJ)": 0.79}, "band_edges_from_the_vacuum_eV": {"r²SCAN+rVV10": {"highest_filled": -5.27, "lowest_empty": -4.85}, "HSE06-D3(BJ)": {"highest_filled": -5.43, "lowest_empty": -4.64}}, "dipole_e_Å": -0.34}, {"state": "the arriving gas", "is": "a molecule of SiCH₆", "lengths_Å": {"Si145–H150": 1.48}, "stiff_vibrations_per_cm": [1457, 1458, 2216, 2217, 2221, 3039, 3117, 3118], "bonded_neighbours_Å": {"Si145": "H152 1.48, H151 1.48, H150 1.48, C146 1.87", "H150": "Si145 1.48"}, "loewdin_charges_e": {"Si145": 0.74, "H150": -0.1, "mean of all atoms": 0.04}, "homo_lumo_gap_eV": {"r²SCAN+rVV10": 8.06, "HSE06-D3(BJ)": 8.33}}, {"state": "the adsorbed complex", "is": "a minimum off the path, the lowest that was found with the gas whole, which may lie at another site", "energy_eV": -0.64, "lengths_Å": {"Si145–H150": 1.56, "H150–Si12": 1.77, "Si145–Si12": 3.09}, "stiff_vibrations_per_cm": [1430, 1436, 1830, 2235, 2252, 3025, 3102, 3123], "bonded_neighbours_Å": {"Si12": "H150 1.77, Si24 2.37, Si28 2.37, Si11 2.41", "Si145": "H152 1.48, H151 1.48, H150 1.56, C146 1.85", "H150": "Si145 1.56, Si12 1.77"}, "loewdin_charges_e": {"Si12": 0.24, "Si145": 0.86, "H150": -0.1, "mean of all atoms": 0.04}, "gap_eV": {"r²SCAN+rVV10": 0.49, "HSE06-D3(BJ)": 0.86}, "dipole_e_Å": 0.08, "other_bonds_since_the_reactants": "Si12–H150 formed"}, {"state": "the path's start", "is": "a minimum", "energy_eV": -0.58, "lengths_Å": {"Si145–Si12": 3.74, "H150–Si11": 1.74, "Si145–H150": 1.57}}, {"state": "the saddle", "is": "a saddle", "energy_eV": -0.35, "lengths_Å": {"Si145–Si12": 2.84, "H150–Si11": 1.6, "Si145–H150": 1.73}, "angles_deg": {"H150–Si145–Si12": 80, "Si145–H150–Si11": 117}, "imaginary_wavenumber_per_cm": 142, "stiff_vibrations_per_cm": [1433, 1448, 1732, 2130, 2216, 3014, 3092, 3136], "bonded_neighbours_Å": {"Si11": "H150 1.60, Si23 2.37, Si27 2.38, Si12 2.39, Si145 2.85", "Si12": "Si24 2.38, Si28 2.39, Si11 2.39, Si145 2.84", "Si145": "H151 1.48, H152 1.50, H150 1.73, C146 1.86, Si12 2.84, Si11 2.85", "H150": "Si11 1.60, Si145 1.73"}, "loewdin_charges_e": {"Si11": 0.21, "Si12": -0.18, "Si145": 0.81, "H150": -0.05, "mean of all atoms": 0.04}, "gap_eV": {"r²SCAN+rVV10": 0.47, "HSE06-D3(BJ)": 0.85}, "dipole_e_Å": 0.04}, {"state": "the path's end", "is": "a minimum", "energy_eV": -2.38, "lengths_Å": {"Si145–Si12": 2.34, "H150–Si11": 1.49, "Si145–H150": 4.05}, "stiff_vibrations_per_cm": [1448, 1450, 2155, 2165, 2198, 3020, 3098, 3108], "bonded_neighbours_Å": {"Si11": "H150 1.49, Si27 2.38, Si23 2.38, Si12 2.42", "Si12": "Si145 2.34, Si24 2.37, Si28 2.37, Si11 2.42", "Si145": "H152 1.49, H151 1.49, C146 1.87, Si12 2.34", "H150": "Si11 1.49"}, "loewdin_charges_e": {"Si11": 0.15, "Si12": 0.01, "Si145": 0.62, "H150": -0.04, "mean of all atoms": 0.04}, "gap_eV": {"r²SCAN+rVV10": 0.48, "HSE06-D3(BJ)": 0.85}, "dipole_e_Å": -0.13}]}, "structures": {"about": "Positions in Å of the reacting groups and the atoms that hold them, with the vacuum along +z. The slab is periodic in its plane, so two bonded atoms may be printed a cell apart. The minima and saddles are r²SCAN+rVV10's.", "the path's start": "Si11 8.73 7.80 14.60; Si12 11.06 7.80 15.19; Si23 7.94 5.76 13.69; Si24 11.58 5.97 13.72; Si27 7.93 9.84 13.69; Si28 11.58 9.64 13.72; Si145 8.22 7.60 17.61; C146 9.05 9.11 18.29; H147 9.13 9.01 19.37; H148 10.06 9.21 17.88; H149 8.48 10.00 18.06; H150 7.86 7.86 16.11; H151 9.01 6.35 17.62; H152 6.86 7.38 18.14", "the saddle": "Si11 8.66 7.80 14.65; Si12 11.01 7.81 15.06; Si23 7.93 5.75 13.69; Si24 11.59 5.93 13.70; Si27 7.93 9.85 13.70; Si28 11.59 9.68 13.70; Si145 9.41 7.60 17.38; C146 10.19 9.14 18.08; H147 10.02 9.16 19.16; H148 11.25 9.20 17.86; H149 9.70 10.02 17.66; H150 8.18 7.79 16.17; H151 10.07 6.28 17.45; H152 8.14 7.41 18.16", "the path's end": "Si11 8.51 7.81 14.88; Si12 10.93 7.81 14.91; Si23 7.94 5.82 13.72; Si24 11.59 5.90 13.67; Si27 7.94 9.80 13.71; Si28 11.58 9.71 13.65; Si145 12.01 7.91 16.99; C146 11.91 9.64 17.71; H147 12.35 9.67 18.71; H148 12.45 10.34 17.08; H149 10.87 9.97 17.78; H150 8.02 7.81 16.29; H151 13.43 7.53 16.75; H152 11.41 6.90 17.91"}, "run_times": ["relaxations with the learned potential PET-MAD and D3(BJ) (144 atoms): 79 s on 8 vCPUs (AMD EPYC).", "r²SCAN+rVV10 relaxation in our DFT code, with the learned potential PET-MAD choosing the steps, 9 runs (144 to 152 atoms): 87 to 285 s each on 16 vCPUs (AMD EPYC).", "r²SCAN+rVV10 single point in our DFT code, with a search for lower electronic states, 12 runs (144 to 152 atoms): 161 to 633 s each on 16 vCPUs (AMD EPYC, Intel Xeon).", "search for the step's paths with the learned potential PET-MAD and D3(BJ), 2 runs (152 to 166 atoms): 2,181 to 4,539 s each on 16 vCPUs (AMD EPYC, Intel Xeon).", "r²SCAN+rVV10 relaxation of a molecule in our DFT code, with the learned potential PET-MAD choosing the steps (8 atoms): 19 s on 8 vCPUs (AMD EPYC).", "r²SCAN+rVV10 single point of a molecule in our DFT code, with a search for lower electronic states (8 atoms): 18 s on 8 vCPUs (AMD EPYC).", "r²SCAN+rVV10 search for saddles and their ends in our DFT code, with the learned potential PET-MAD choosing the steps (152 atoms): 1,147 s on 16 vCPUs (AMD EPYC).", "rev-vdW-DF2 single point of a molecule in our DFT code, with a search for lower electronic states (8 atoms): 14 s on 8 vCPUs (AMD EPYC).", "RPBE single point of a molecule in our DFT code, with a search for lower electronic states (8 atoms): 9 s on 8 vCPUs (AMD EPYC).", "HSE06-D3(BJ) single point of a molecule in our DFT code, with a search for lower electronic states (8 atoms): 14 s on 8 vCPUs (AMD EPYC).", "rev-vdW-DF2 single point in our DFT code, with a search for lower electronic states (144 atoms): 112 s on 16 vCPUs (AMD EPYC).", "RPBE single point in our DFT code, with a search for lower electronic states (144 atoms): 58 s on 16 vCPUs (AMD EPYC).", "HSE06-D3(BJ) single point in our DFT code, with a search for lower electronic states (144 atoms): 27 s on one H200.", "rev-vdW-DF2 single points on 3 structures in our DFT code, with a search for lower electronic states (152 atoms): 328 s on 16 vCPUs (Intel Xeon).", "RPBE single points on 3 structures in our DFT code, with a search for lower electronic states (152 atoms): 630 s on 16 vCPUs (Intel Xeon).", "HSE06-D3(BJ) single points on 3 structures in our DFT code, with a search for lower electronic states (152 atoms): 65 s on one H100.", "r²SCAN+rVV10 force constants by finite differences in our DFT code, 4 runs (144 to 152 atoms): 486 to 2,264 s each on 16 vCPUs (AMD EPYC, Intel Xeon).", "r²SCAN+rVV10 force constants by finite differences in our DFT code (8 atoms): 98 s on 8 vCPUs (AMD EPYC)."]}